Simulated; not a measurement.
{"formula": "Lu6Ge4O17", "space_group": "P2/c", "property": "vacancy", "of": {"defect": "Ge vacancy", "site": ["Ge", "4g", 0.117, 0.3613, 0.8967], "charge": 0}, "method": {"name": "r²SCAN supercell, relaxed in a fixed cell", "program": "dft", "known_error": "In 25 pure metals the vacancy's energy was 0.3 eV from the measured one on average and up to 1.1 eV off, and five vacancies other than O's in compounds with a gap were 0.2 to 1.1 eV too low; no alloy or metallic compound was checked, and of magnetic compounds only two oxides, whose O vacancies were 0.3 and 0.9 eV too high."}, "notes": ["It is in a supercell of 108 atoms that repeats every 12.0 Å.", "In the compound the chemical potential of Ge is at most its element's, and wherever it is lower, the vacancy costs less by as much.", "Only the neutral defect was calculated, though in a crystal with a gap a charged one may cost less.", "An element's sites are numbered in the order in which the structure lists them.", "The remaining notes are on the crystal's structure and ground state.", "The gap in r²SCAN is typically 20 to 30% too narrow, by our tests."], "caution": "Some of these results are doubtful; see the notes after them.", "values": {"formation_energy_with_its_atom_put_in_its_element_eV": 9.73, "the_same_with_no_atom_moved_eV": 12.42, "element_as": "Ge (space group Fd-3m)", "change_of_net_moment_muB": 2.0}, "structure": {"cell": {"a": 10.89, "b": 6.868, "c": 10.528, "beta": 111.58}, "sites": [["Lu", "4g", 0.073, 0.1617, 0.4266], ["Lu", "4g", 0.3304, 0.4053, 0.6946], ["Lu", "4g", 0.4515, 0.2533, 0.0256], ["Ge", "4g", 0.117, 0.3613, 0.8967], ["Ge", "4g", 0.2764, 0.0761, 0.229], ["O", "2e", 0, 0.5296, 0.25], ["O", "4g", 0.0549, 0.1558, 0.9488], ["O", "4g", 0.1286, 0.1426, 0.2482], ["O", "4g", 0.1461, 0.4477, 0.5128], ["O", "4g", 0.2573, 0.1122, 0.6119], ["O", "4g", 0.2597, 0.3239, 0.8623], ["O", "4g", 0.344, 0.2764, 0.1722], ["O", "4g", 0.4005, 0.0222, 0.3872], ["O", "4g", 0.4855, 0.4229, 0.6126]], "relaxed_in": "r²SCAN", "starting_structure": "a measured one from the Crystallography Open Database"}, "ground_state": {"method": "r²SCAN", "program": "dft", "energy_above_hull_meV_per_atom": 14, "magnetic_order": "none"}, "notes_on_the_results": {"notes": ["Those differ slightly, which adds to the error of any difference between the runs, and can by itself fail a check.", "Of the sites that DFT relaxed, the cheapest is Ge1.", "Relaxing moves the nearest atoms: 4 O by between 0.11 Å inwards and 0.44 Å outwards. That counts only the distance from the site, and the whole move is up to 1.13 Å. The distances that shorten by 0.4 Å or more, to under 3.6 Å, are 2 Lu–O from 3.06 to 2.39 Å, 1 O–O from 2.82 to 1.32 Å, 1 Lu–O from 3.87 to 3.14 Å, 1 Lu–O from 3.78 to 3.28 Å, 1 Lu–O from 4.25 to 3.44 Å, 1 Lu–O from 4.61 to 3.55 Å and 2 more, which may include new bonds.", "The crystal's gap in r²SCAN is 4.14 eV, and the vacancy leaves 2.0 empty states in it, about 1.5 eV above the valence band. Its filled levels lie up to about 0.2 eV above the valence band.", "Many real oxides, nitrides and halides trap a hole on one or two anions beside a cation's vacancy, and a functional without exact exchange tends to spread it. So such a vacancy's empty levels may lie much deeper in the gap, and nothing here shows that it is a shallow acceptor.", "A learned potential (PET-OMat) gave DFT its first guesses. It also pushed the atoms around this vacancy to look for other minima, and the lowest that it reached in that way led DFT to the form that counts. Such a search can miss a still lower one. From the undistorted crystal, DFT reached the same energy. 20 further starting structures for DFT had a new bond or two between the vacancy's anions, or one anion moved into the empty site. Those gave no clearly lower form. Also relaxed: Ge1 from a starting structure with an anion in the empty site, 0.05 eV higher (its largest move is O's 1.61 Å, its shortest new contact is O–O at 1.44 Å and its highest filled level lies about 1.0 eV above the valence band); Ge1 from a starting structure with bonded anions, 0.08 eV higher (its largest move is O's 1.79 Å, its shortest new contact is O–O at 1.43 Å and its highest filled level lies about 1.1 eV above the valence band); Ge2 from a pushed guess, 0.11 eV higher (its largest move is O's 1.34 Å, its shortest new contact is O–O at 1.39 Å and its highest filled level lies about 0.8 eV above the valence band); Ge2 from a starting structure with bonded anions, 0.38 eV higher; Ge2 from a starting structure with bonded anions, 0.45 eV higher; Ge2 from a starting structure with an anion in the empty site, 0.50 eV higher; Ge2 from a starting structure with bonded anions, 0.53 eV higher; Ge2 from a starting structure with an anion in the empty site, 0.55 eV higher; Ge1 from a starting structure with an anion in the empty site, 0.56 eV higher; Ge1 from a starting structure with bonded anions, 0.80 eV higher; Ge2 from a starting structure with bonded anions, 0.96 eV higher; Ge1 from a starting structure with bonded anions, 1.00 eV higher; and 5 more."]}, "run_times": {"this_property": ["The learned potential PET-OMat, relaxations of a supercell with a vacancy (107 atoms, 2 defect positions): 2.6 min on 16 vCPUs (AMD EPYC).", "r²SCAN relaxation in a fixed cell, 29 runs (4 k-points): from 46 s (108 atoms, 6 steps) to 4.2 min (107 atoms, spin-polarised, 13 steps) on 16 vCPUs (AMD EPYC), summing to 57 min.", "r²SCAN single point, 52 runs: from 19 s (54 atoms, 32 k-points) to 5.9 min (107 atoms, 16 k-points, spin-polarised) on 16 vCPUs, summing to 57 min.", "r²SCAN single point (54 atoms, 8 k-points): 34 s on 4 vCPUs (AMD EPYC).", "r²SCAN single point, 3 runs (107 atoms, 4 k-points, spin-polarised): 5.2 to 5.4 min each on 16 vCPUs (AMD EPYC), summing to 16 min.", "Together these used 35 vCPU-hours.", "Its runs, timed or not, include those on the perfect crystal, but not any shared ones behind its element's energy."]}}